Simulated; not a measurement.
{"material": "amorphous SiO₂/largely crystalline HfO₂ with an oxide layer of 75% Dy and 25% Y", "family": "dipole layers between amorphous silica and largely crystalline hafnia", "design": {"dopant": "Y", "codopant": "Dy", "share": 75}, "added_cations_1e14_per_cm2": {"Dy": 5.44, "Y": 1.81}, "method": "Learned potentials made this structure. NEP89 quenched the two films, and PET-MAD relaxed them, and then, with every mass set to 25 u, melted the middle of the stack at 5000 K, held it at 3200 K for 4.5 ps, cooled it to 1400 K in 9 ps and then to 100 K, and relaxed it. r²SCAN in our DFT code at 500 eV (PAW, Γ point, dipole correction) then relaxed it for up to 12 steps, towards 0.12 eV/Å. Atoms tagged 0 stayed where the potentials put them, and those tagged 2 moved as one body. The undoped stacks' and crystalline oxides' values were calculated beforehand in our DFT code, with the same PAW files. A threshold shift is the vacuum step of a blank, which is the same stack with a layer of HfO₂, less this stack's. The learned potential is poor for open 4f shells, so it melted Y in place of Dy, and only the DFT relaxation tells the two apart. There Dy is trivalent, with its 4f electrons held in the core, so their levels are left out of the gap.", "check_against_measurements": "This method missed its check: for six elements, differences between mean shifts were 0.32 V off, where 0.25 was allowed and predicting no change gives 0.44. That supports a large change's direction, and not its size. The other quantities are unchecked. Measured with Dy alone, in other stacks: about −0.25 V from a 1 nm cap, of which an unknown share reached the interface (Van Elshocht et al., Journal of Vacuum Science and Technology B 27, 209, 2009). Measured with Y alone, in other stacks: −0.14 V for 0.1 nm of its oxide, and −0.22 V for 0.7 nm (Zheng et al., IEEE Transactions on Electron Devices, 2022).", "limits": "There is no silicon channel, gate metal or fixed charge, and the layer was put at the interface by hand. The potentials have no explicit long-range electrostatics. PET-MAD's energies favour large dipoles more than r²SCAN's do, so it probably exaggerates differences between layers. The slab's free faces can set its gap. The melt's height is fixed by an assumed volume for each oxide, which the added thickness mostly repeats.", "note": "This is one small glass. Its step scatters from glass to glass by 0.6 to 1.2 V, depending on the layer, so only the mean of many is a prediction. A state's shares are as our DFT code divides it among the atoms, and another division would give other shares.", "caution": "Some of these results are doubtful; see the notes after them.", "zero_of_the_shifts": "The blank only adds HfO₂ to HfO₂, which should shift nothing, yet its vacuum step lies 0.26 ± 0.05 V from that of the stack with no layer, for an unknown cause. So the zero of these shifts is unsure by about that much, and those from the blank were mostly more negative than the measured ones.", "threshold_shift_of_all_cells_V": {"mean": -0.321, "standard_error": 0.068, "cells": 128, "mean_from_the_stack_with_no_layer": -0.056}, "r2SCAN": {"vacuum_step_hafnia_less_silica_eV": -1.216, "slab_gap_eV": 4.329, "highest_filled_state_shares": {"Si": 0.01, "O": 0.95, "Hf": 0.02, "Dy": 0.01, "Y": 0.0}, "lowest_empty_state_shares": {"Si": 0.0, "O": 0.39, "Hf": 0.61, "Dy": 0.0, "Y": 0.0}, "threshold_shift_V": -1.089, "largest_force_left_eV_per_angstrom": 0.104, "dopants": {"Dy": {"effective_coordination_number": 5.14, "oxygen_bond_angstrom": 2.252, "share_of_its_oxygens_on_Si": 0.81, "share_of_its_oxygens_on_Hf": 0.27}, "Y": {"effective_coordination_number": 5.69, "oxygen_bond_angstrom": 2.298, "share_of_its_oxygens_on_Si": 0.73, "share_of_its_oxygens_on_Hf": 0.45}}, "Si_O_Si_bridges": 35, "oxygens_on_one_Si": 26, "O_O_bonds": 0}, "structure_from_the_learned_potentials": {"cell_angstrom": [10.5, 10.5, 29.0], "elements": "Si O Si Si Si O O Si O O Si O O O O O Si O Si O O O O Si O Si Si O O O O Si O O O Si Si Si O O O Si Si Si Si O Si O O O O O O Si O O Si O O O O O O O O O Si O O Si O O Hf Hf O O O O Hf O Hf O O O O O O O Hf O O O O Hf Hf O O O Hf Hf O O Hf Hf O O O Hf O O O O O O O Hf Hf O Hf O O O O O O O O Hf O Hf O Hf Hf O O Hf O Hf O Hf O Hf Hf O O O Dy Dy Y O O O O O O O Dy O Dy O O Y Dy Dy", "tags": "00010100000110000111010101100011010000111011011010101100001101001110101121222121112211121121222212212221221122112221221111221112121121122122111111111111111111111111", "positions_angstrom": [[4.517, 4.554, 6.107], [3.075, 4.313, 6.801], [4.161, 9.939, 6.125], [0.275, 8.946, 18.959], [8.043, 7.101, 6.19], [6.199, 2.855, 10.743], [4.951, 3.144, 5.451], [3.866, 0.668, 8.605], [1.1, 3.578, 8.468], [8.564, 9.489, 8.556], [5.426, 1.963, 6.468], [4.275, 1.058, 14.91], [0.243, 2.888, 12.892], [9.339, 2.092, 8.196], [1.422, 2.11, 6.36], [8.844, 5.83, 5.594], [1.598, 0.598, 6.941], [5.363, 8.816, 14.464], [7.054, 4.12, 11.383], [6.987, 0.266, 10.908], [9.036, 8.365, 6.252], [7.796, 5.068, 10.309], [6.899, 2.22, 7.034], [5.662, 1.545, 14.24], [2.257, 0.732, 8.419], [4.228, 6.939, 10.612], [9.129, 8.132, 13.102], [7.51, 6.721, 7.688], [4.508, 1.939, 7.822], [8.569, 0.456, 6.299], [0.396, 8.365, 10.258], [1.828, 8.624, 10.941], [5.689, 4.797, 7.214], [4.923, 7.717, 11.881], [2.621, 10.382, 5.905], [6.006, 6.187, 7.987], [9.541, 4.578, 6.309], [8.461, 1.982, 6.814], [3.116, 8.051, 10.042], [5.324, 6.334, 9.522], [9.932, 9.505, 13.023], [9.264, 9.726, 7.089], [2.21, 9.022, 15.914], [1.99, 6.084, 12.255], [1.624, 3.633, 6.915], [6.874, 0.49, 14.602], [6.798, 9.401, 14.902], [5.227, 0.574, 5.653], [2.144, 10.098, 11.603], [0.638, 4.596, 6.05], [7.718, 8.479, 13.881], [5.017, 7.252, 7.266], [6.22, 4.982, 12.415], [5.798, 1.303, 11.025], [9.304, 4.631, 7.943], [4.519, 5.859, 5.116], [5.155, 7.275, 5.639], [0.322, 10.137, 7.133], [8.596, 7.73, 11.612], [2.32, 9.661, 14.411], [6.736, 7.377, 5.255], [0.504, 5.655, 11.73], [4.384, 8.617, 5.218], [4.37, 9.854, 7.764], [2.032, 7.722, 12.348], [9.971, 3.626, 10.388], [9.669, 2.688, 11.708], [8.979, 3.137, 5.792], [5.236, 1.196, 12.625], [10.008, 3.449, 8.828], [4.479, 0.796, 10.125], [9.863, 1.152, 11.344], [3.617, 2.857, 22.363], [1.964, 6.522, 19.719], [8.86, 1.446, 21.878], [3.619, 1.485, 23.838], [1.87, 3.975, 22.061], [7.21, 7.842, 20.216], [0.118, 2.86, 22.359], [6.989, 2.348, 20.16], [5.241, 1.282, 19.612], [0.027, 5.357, 19.413], [5.366, 1.446, 21.877], [3.615, 6.744, 23.808], [5.608, 10.13, 18.488], [10.48, 7.876, 20.206], [5.471, 7.681, 18.261], [1.872, 9.232, 22.049], [5.487, 6.295, 19.711], [4.66, 2.156, 17.931], [7.118, 4.305, 23.882], [0.058, 5.039, 16.178], [3.614, 4.302, 23.884], [0.121, 8.115, 22.33], [5.366, 5.453, 23.447], [8.866, 3.972, 22.067], [0.444, 10.481, 19.458], [3.623, 9.541, 23.868], [8.87, 0.19, 23.455], [2.911, 1.775, 16.187], [5.365, 3.973, 22.071], [0.12, 4.305, 23.876], [7.12, 8.111, 22.334], [3.681, 3.906, 18.419], [0.117, 6.745, 23.801], [5.363, 6.7, 21.855], [3.43, 0.091, 19.68], [8.676, 6.231, 19.84], [5.375, 9.229, 22.052], [1.87, 6.704, 21.851], [3.444, 3.802, 16.291], [1.971, 5.471, 13.772], [7.115, 1.487, 23.839], [0.122, 9.542, 23.868], [0.12, 1.486, 23.829], [8.816, 1.694, 19.666], [3.622, 8.112, 22.331], [7.115, 6.745, 23.81], [5.861, 4.63, 15.939], [3.602, 2.641, 20.202], [4.687, 5.853, 14.987], [1.842, 2.595, 18.079], [8.862, 6.701, 21.852], [7.124, 9.542, 23.873], [3.67, 5.318, 19.965], [3.653, 7.823, 20.128], [0.185, 2.57, 20.26], [1.869, 5.453, 23.44], [8.09, 10.488, 19.18], [7.115, 2.859, 22.364], [9.193, 2.888, 18.075], [7.316, 8.848, 18.368], [8.867, 5.453, 23.442], [2.511, 10.299, 16.984], [7.096, 5.172, 20.108], [5.373, 0.191, 23.456], [1.873, 1.448, 21.876], [0.274, 4.008, 17.926], [8.87, 9.23, 22.05], [1.873, 0.191, 23.453], [8.164, 6.798, 18.034], [1.859, 1.373, 19.799], [3.869, 8.981, 18.381], [5.343, 4.957, 17.932], [1.388, 1.797, 15.07], [2.148, 5.364, 17.993], [2.644, 6.0, 15.848], [3.957, 9.528, 12.954], [9.303, 7.213, 16.215], [0.992, 7.936, 15.894], [7.38, 5.717, 15.36], [7.432, 8.961, 16.314], [1.736, 8.249, 18.584], [6.05, 3.0, 14.756], [8.286, 3.343, 12.27], [9.646, 8.799, 17.844], [8.9, 9.851, 10.603], [3.44, 8.064, 16.483], [0.863, 0.616, 13.236], [9.66, 6.865, 13.945], [3.257, 5.739, 11.264], [10.378, 4.768, 13.949], [9.534, 6.318, 10.265], [6.13, 6.71, 13.578]]}, "structure_after_r2SCAN": {"cell_angstrom": [10.5, 10.5, 29.0], "elements": "Si O Si Si Si O O Si O O Si O O O O O Si O Si O O O O Si O Si Si O O O O Si O O O Si Si Si O O O Si Si Si Si O Si O O O O O O Si O O Si O O O O O O O O O Si O O Si O O Hf Hf O O O O Hf O Hf O O O O O O O Hf O O O O Hf Hf O O O Hf Hf O O Hf Hf O O O Hf O O O O O O O Hf Hf O Hf O O O O O O O O Hf O Hf O Hf Hf O O Hf O Hf O Hf O Hf Hf O O O Dy Dy Y O O O O O O O Dy O Dy O O Y Dy Dy", "tags": "00010100000110000111010101100011010000111011011010101100001101001110101121222121112211121121222212212221221122112221221111221112121121122122111111111111111111111111", "positions_angstrom": [[4.517, 4.554, 6.107], [3.075, 4.313, 6.801], [4.161, 9.939, 6.125], [-0.044, 8.579, 18.796], [8.043, 7.101, 6.19], [6.289, 2.675, 10.739], [4.951, 3.144, 5.451], [3.866, 0.668, 8.605], [1.1, 3.578, 8.468], [8.564, 9.489, 8.556], [5.426, 1.963, 6.468], [4.037, 0.823, 14.751], [0.254, 2.726, 12.811], [9.339, 2.092, 8.196], [1.422, 2.11, 6.36], [8.844, 5.83, 5.594], [1.598, 0.598, 6.941], [5.105, 8.626, 14.41], [7.038, 4.017, 11.341], [6.83, 0.034, 10.912], [9.036, 8.365, 6.252], [7.742, 4.93, 10.222], [6.899, 2.22, 7.034], [5.466, 1.345, 14.201], [2.257, 0.732, 8.419], [4.111, 6.863, 10.533], [8.868, 7.948, 12.978], [7.51, 6.721, 7.688], [4.508, 1.939, 7.822], [8.569, 0.456, 6.299], [0.281, 8.259, 10.132], [1.708, 8.518, 10.819], [5.689, 4.797, 7.214], [4.762, 7.628, 11.827], [2.621, 10.382, 5.905], [6.006, 6.187, 7.987], [9.541, 4.578, 6.309], [8.461, 1.982, 6.814], [3.011, 7.966, 9.928], [5.281, 6.301, 9.497], [9.724, 9.292, 12.929], [9.264, 9.726, 7.089], [1.934, 8.725, 15.75], [1.825, 5.969, 12.101], [1.624, 3.633, 6.915], [6.654, 0.282, 14.601], [6.556, 9.181, 14.807], [5.227, 0.574, 5.653], [1.993, 9.986, 11.502], [0.638, 4.596, 6.05], [7.441, 8.317, 13.71], [5.017, 7.252, 7.266], [6.118, 4.837, 12.324], [5.746, 1.173, 11.023], [9.304, 4.631, 7.943], [4.519, 5.859, 5.116], [5.155, 7.275, 5.639], [0.322, 10.137, 7.133], [8.403, 7.605, 11.454], [2.116, 9.417, 14.284], [6.736, 7.377, 5.255], [0.354, 5.593, 11.519], [4.384, 8.617, 5.218], [4.37, 9.854, 7.764], [1.89, 7.604, 12.212], [9.947, 3.496, 10.377], [9.632, 2.578, 11.675], [8.979, 3.137, 5.792], [5.134, 1.08, 12.581], [10.008, 3.449, 8.828], [4.407, 0.766, 10.13], [9.667, 1.03, 11.349], [3.261, 2.48, 22.19], [1.617, 6.158, 19.554], [8.504, 1.069, 21.705], [3.263, 1.107, 23.664], [1.514, 3.598, 21.888], [6.865, 7.48, 20.053], [-0.238, 2.483, 22.185], [6.636, 1.993, 19.981], [4.89, 0.92, 19.448], [-0.316, 4.986, 19.223], [5.009, 1.069, 21.704], [3.259, 6.367, 23.635], [5.288, 9.78, 18.337], [10.142, 7.506, 20.033], [5.14, 7.331, 18.095], [1.516, 8.854, 21.876], [5.147, 5.952, 19.557], [4.3, 1.794, 17.772], [6.761, 3.928, 23.708], [-0.246, 4.743, 15.985], [3.258, 3.925, 23.71], [-0.236, 7.738, 22.156], [5.009, 5.076, 23.274], [8.51, 3.595, 21.893], [0.135, 10.107, 19.294], [3.267, 9.164, 23.694], [8.514, -0.187, 23.282], [2.655, 1.458, 16.08], [5.009, 3.595, 21.898], [-0.237, 3.928, 23.703], [6.764, 7.734, 22.16], [3.346, 3.575, 18.276], [-0.24, 6.367, 23.628], [5.007, 6.322, 21.682], [3.097, -0.259, 19.52], [8.336, 5.859, 19.671], [5.018, 8.852, 21.879], [1.514, 6.327, 21.678], [3.163, 3.497, 16.147], [1.742, 5.328, 13.6], [6.758, 1.11, 23.666], [-0.234, 9.165, 23.694], [-0.237, 1.109, 23.655], [8.464, 1.361, 19.486], [3.265, 7.735, 22.158], [6.758, 6.368, 23.637], [5.583, 4.419, 15.856], [3.252, 2.286, 20.034], [4.396, 5.584, 14.866], [1.515, 2.262, 17.915], [8.505, 6.324, 21.679], [6.768, 9.164, 23.699], [3.316, 4.964, 19.822], [3.315, 7.458, 19.961], [-0.164, 2.195, 20.092], [1.513, 5.076, 23.267], [7.776, 10.145, 19.02], [6.759, 2.481, 22.191], [8.866, 2.561, 17.895], [6.988, 8.504, 18.222], [8.511, 5.075, 23.269], [2.25, 9.971, 16.849], [6.753, 4.818, 19.942], [5.016, -0.187, 23.283], [1.517, 1.071, 21.703], [-0.05, 3.668, 17.712], [8.514, 8.852, 21.877], [1.517, -0.187, 23.28], [7.833, 6.466, 17.883], [1.513, 1.018, 19.628], [3.543, 8.636, 18.23], [5.017, 4.62, 17.825], [1.095, 1.469, 15.022], [1.816, 5.018, 17.829], [2.349, 5.697, 15.705], [3.791, 9.435, 12.869], [8.998, 6.906, 16.078], [0.696, 7.674, 15.707], [7.068, 5.546, 15.272], [7.181, 8.653, 16.182], [1.41, 7.884, 18.414], [5.872, 2.784, 14.729], [8.326, 3.367, 12.293], [9.328, 8.448, 17.688], [8.764, 9.729, 10.605], [3.136, 7.735, 16.321], [0.665, 0.404, 13.157], [9.342, 6.646, 13.787], [3.134, 5.643, 11.148], [10.128, 4.596, 13.752], [9.408, 6.312, 10.081], [5.844, 6.522, 13.53]]}, "notes_on_the_results": {"known_limit": "Where our DFT code holds a lanthanide's 4f shell in the core, it uses pslibrary's PAW files with an added f projector. That projector was set by agreement with VASP, so a repeat in VASP isn't wholly independent. "}, "run_times": ["melt and quench of 2 cells with the learned potential PET-MAD, 64 runs (164 atoms): 2,912 to 4,964 s each on 4 vCPUs (AMD EPYC, Intel Xeon).", "r²SCAN relaxation in our DFT code, 128 runs (164 atoms): 131 to 1,145 s each on 16 vCPUs (AMD EPYC, Intel Xeon).", "HSE06 single point in our DFT code, 4 runs (164 atoms): 548 to 1,209 s each on 16 vCPUs (AMD EPYC, Intel Xeon)."]}